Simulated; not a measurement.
{"formula": "LiBa2NpO6", "space_group": "C2/m", "property": "effective masses", "method": {"name": "r²SCAN without spin–orbit coupling or phonons, as the bare bands' conductivity masses, averaged over each edge's carriers at 300 K", "program": "The DFT code and BoltzTraP2 26.3.1"}, "notes": ["A carrier's mass is the harmonic mean over directions.", "The distance to the next band is the least at one k-point, among the states within 0.1 eV of the edge.", "Values are capped at 50 mₑ. A heavier mass is only rough, and the interpolation's noise can make it far too light.", "In reality an actinide's 5f bands are much changed by spin–orbit coupling and by correlation, which are left out, so the figures for any edge that is made of them are only a rough guide.", "Coordinates of k are in the reciprocal axes of the conventional cell.", "The remaining notes are on the crystal's structure and ground state.", "Where empty 5f levels set the gap, that in r²SCAN can be far narrower than a hybrid functional's, and we haven't tested it against measurement.", "With spin–orbit coupling a gap in r²SCAN is usually too narrow, so it needn't be nearer the real one than the gap without."], "caution": "Some of these results are doubtful; see the notes after them.", "structure": {"cell": {"a": 10.261, "b": 5.919, "c": 5.943, "beta": 125.39}, "sites": [["Li", "2a", 0, 0, 0], ["Ba", "4i", 0.2505, 0, 0.7507], ["Np", "2d", 0, 0.5, 0.5], ["O", "4i", 0.2604, 0, 0.2869], ["O", "8j", 0.0134, 0.2603, 0.7525]], "relaxed_in": "r²SCAN", "starting_structure": "a calculated one from the Alexandria database"}, "values": {"electron_mass_mₑ": "over 50", "electron_masses_by_direction_mₑ": {"at 20° from a": "over 50", "across that direction": "over 50"}, "electron_density_of_states_mass_mₑ": "over 50", "conduction_bottom_at": "Γ", "distance_to_the_next_conduction_band_eV": 1.02, "hole_mass_mₑ": 3.7, "hole_masses_by_direction_mₑ": {"along b": 3.2, "at 8° from a": 4.0, "at 8° from the normal to the ab plane": 4.3}, "hole_density_of_states_mass_mₑ": 11, "effective_density_of_valence_states_at_300_K_per_cm3": 9.7e+20, "valence_top_at": "near k = (0, 0.58, 0)", "distance_to_the_next_valence_band_eV": 0.0}, "ground_state": {"method": "r²SCAN", "program": "dft", "energy_above_hull_meV_per_atom": 0, "magnetic_order": "none"}, "notes_on_the_results": {"notes": ["The conduction band comes within 0.02 eV of its bottom at a point near k = (0, 0.58, 0) too.", "Electrons, whose edge lies at Γ: 1000 mₑ at 20° from a and 1100 across that direction, with a harmonic mean of 1100. Their band comes within 0.02 eV of that edge at a point near k = (0, 0.58, 0), where the gap counts as direct. Their density-of-states mass, with all bands and valleys, is 57 mₑ. At the edge's own wavevector, the next band lies 1.18 eV higher. Among the states within 0.1 eV of the edge, that vertical distance falls to about 1.02 eV.", "With spin–orbit coupling the conduction bottom is at the zone-boundary point k = (1, 0, 0), so the electrons' masses may differ from these.", "The gap of these bands, 1.20 eV, is well under HSE06's with spin–orbit coupling, 2.61, so their edges may be other states than the real ones, or have other shapes."], "on_the_method": {"known_error": "We have no test on bands as narrow as its electrons' and holes', whose masses depend strongly on the functional, and whose real carriers often hop as small polarons."}}, "run_times": {"this_property": ["r²SCAN single point with band energies (10 atoms, 4×4×4 k-mesh, bands at 100 k-points): 18 s on 4 vCPUs (Intel Xeon).", "r²SCAN single point with band energies, 4 runs (10 atoms, 4×4×4 k-mesh): from 8 s (bands at 272 k-points) to 13 s (bands at 304 k-points) on 16 vCPUs, summing to 38 s.", "BoltzTraP2, band interpolation and Boltzmann transport (10 atoms, 5 bands, 636 irreducible k-points): 10 s on 4 vCPUs (AMD EPYC).", "Together these used 12 vCPU-minutes."]}}